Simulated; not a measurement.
{"formula": "Nd2WO6", "space_group": "C2/c", "property": "effective masses", "method": {"name": "r²SCAN without spin–orbit coupling or phonons, as the bare bands' conductivity masses, averaged over each edge's carriers at 300 K", "program": "Our DFT code and BoltzTraP2 26.3.1"}, "notes": ["A carrier's mass is the harmonic mean over directions.", "The distance to the next band is the least at one k-point, among the states within 0.1 eV of the edge.", "Spin–orbit coupling on its heavy atoms can change the masses markedly.", "Real 4f levels, which are left out, can lie within the gap, and then take the place of a band edge.", "Values are capped at 50 mₑ. A heavier mass is only rough, and the interpolation's noise can make it far too light.", "Coordinates of k are in the reciprocal axes of the conventional cell.", "The remaining notes are on the crystal's structure and ground state.", "Nd is calculated as trivalent, with its 4f electrons held in the core, so their moment and levels are left out. Its PAW file is pslibrary's, regenerated with an added f projector that was set by agreement with VASP.", "The gap in r²SCAN is usually too narrow, but the 4f levels that are left out, above all Pr's and Tb's, can really lie inside a wide gap, and make the real one narrower still.", "The ground state's values with spin–orbit coupling are our DFT code's without it, plus the changes that VASP finds in r²SCAN, since our DFT code can't add it with our PAW files that hold 4f electrons in the core."], "caution": "Some of these results are doubtful; see the notes after them.", "values": {"electron_mass_mₑ": 3.7, "electron_masses_by_direction_mₑ": {"at 19° from c": 1.9, "at 19° from the normal to the bc plane": 5.0, "along b": 9.6}, "electron_density_of_states_mass_mₑ": 5.0, "effective_density_of_conduction_states_at_300_K_per_cm3": 2.8e+20, "conduction_bottom_at": "zone-boundary point k = (0.5, 0.5, −0.5)", "distance_to_the_next_conduction_band_eV": 0.0, "hole_mass_mₑ": 2.7, "hole_masses_by_direction_mₑ": {"along c": 0.92, "normal to the bc plane": "over 50", "along b": "over 50"}, "hole_density_of_states_mass_mₑ": 5.5, "effective_density_of_valence_states_at_300_K_per_cm3": 3.3e+20, "valence_top_at": "Γ", "distance_to_the_next_valence_band_eV": 0.24}, "structure": {"cell": {"a": 16.706, "b": 11.428, "c": 5.547, "beta": 107.68}, "sites": [["Nd", "4e", 0, 0.1093, 0.25], ["Nd", "4e", 0, 0.6311, 0.25], ["Nd", "8f", 0.1742, 0.1156, 0.8849], ["W", "8f", 0.1522, 0.3534, 0.4376], ["O", "8f", 0.0778, 0.2404, 0.58], ["O", "8f", 0.0807, 0.4638, 0.4795], ["O", "8f", 0.0927, 0.0152, 0.0781], ["O", "8f", 0.1054, 0.2801, 0.1337], ["O", "8f", 0.2297, 0.2971, 0.727], ["O", "8f", 0.23, 0.4456, 0.3615]], "relaxed_in": "r²SCAN", "starting_structure": "a calculated one from the Materials Project"}, "ground_state": {"method": "r²SCAN", "program": "our DFT code", "energy_above_hull_meV_per_atom": 0, "magnetic_order_without_4f_moments": "none"}, "notes_on_the_results": {"notes": ["Holes, whose edge lies at Γ: 0.92 mₑ along c, 68 normal to the bc plane and 140 along b, with a harmonic mean of 2.71. Their density-of-states mass, with all bands and valleys, is 5.55 mₑ. At the edge's own wavevector, the next band lies 0.26 eV lower. Among the states within 0.1 eV of the edge, that vertical distance falls to about 0.24 eV."], "on_the_method": {"known_error": "We have no test on bands as narrow as its electrons', whose masses depend strongly on the functional, and whose real carriers often hop as small polarons."}}, "run_times": {"this_property": ["Our DFT code, r²SCAN single point with band energies, 6 runs (36 atoms, 24 k-points): from 11 s (bands at 7 k-points) to 91 s (bands at 261 k-points) on 16 vCPUs (Intel Xeon), summing to 5.6 min.", "BoltzTraP2, band interpolation and Boltzmann transport (36 atoms, 8 bands, 524 irreducible k-points): 17 s on 4 vCPUs (Intel Xeon).", "Together these used 91 vCPU-minutes."]}}